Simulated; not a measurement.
{"formula": "Ba3Mn2PuO9", "space_group": "P-3m1", "property": "magnetic ground state among collinear orders", "method": {"name": "r²SCAN+U (U = 1.7 eV on Mn and 1 eV on Pu)", "program": "dft", "known_error": "On oxides and halides with a U in our tests, it told rightly whether a magnet has a net moment or is an antiferromagnet in 158 of 184, missed measured ordered moments by 0.3 μB on average, and gave an order to 10 of 11 that really have none."}, "notes": ["The moments are spins alone, and a site's is that within a sphere whose radius is about 0.4 of its atom's shortest bond.", "A label such as O2 counts that element's sites, in the structure's order.", "The values with spin–orbit coupling rest on a further run, with no atom moved and the spins started along c. All the others leave it out. A small change in an actinide's spin doesn't show that the coupling matters little.", "The polarisation is averaged over about 0.1 eV.", "The moments on plutonium are the spins alone, without the orbital moment, which opposes the spin and is usually as large or larger. The real moments on plutonium, and their order, may be quite different, or they may vanish."], "caution": "Some of these results are doubtful; see the notes after them.", "values": {"magnetic_order": "ferromagnetic", "kind_of_order_is_decided_in_this_method": false, "net_moment_μB_per_formula_unit": 10.0, "magnetisation_T": 0.57, "site_moments_μB": {"Mn": 3.02, "Pu": 3.17, "O2": -0.09}, "spin_polarisation_at_fermi_level_percent": 100, "whole_band_gap_of_the_insulating_spin_eV": 2.72, "with_spin_orbit": {"sizes_of_spin_moments_μB": {"Mn": 3.03, "Pu": 2.98}, "net_spin_moment_μB_per_formula_unit": 9.86}, "without_it_on_the_same_k_points": {"sizes_of_spin_moments_μB": {"Mn": 3.02, "Pu": 3.17}, "net_spin_moment_μB_per_formula_unit": 10.0}, "list_of_orders": [{"order": "parallel spins", "energy_meV_per_magnetic_atom": 0}, {"order": "spins opposed in 1/3 of the Mn–Mn pairs at 4.02 Å and 1/3 of the Mn–Pu pairs at 4.11 Å", "energy_meV_per_magnetic_atom": 4.8}, {"order": "spins opposed in 1/6 of the Mn–Mn pairs at 4.02 Å and 1/6 of the Mn–Pu pairs at 4.11 Å", "energy_meV_per_magnetic_atom": 11.6}, {"order": "spins opposed in all of the Mn–Mn pairs at 4.02 Å and all of the Mn–Pu pairs at 4.11 Å", "energy_meV_per_magnetic_atom": 75}, {"order": "Mn opposed to Pu (spins opposed in none of the Mn–Mn pairs at 4.02 Å and all of the Mn–Pu pairs at 4.11 Å)", "energy_meV_per_magnetic_atom": 93}]}, "structure": {"cell": {"a": 5.746, "c": 7.118}, "sites": [["Ba", "1a", 0, 0, 0], ["Ba", "2d", "1/3", "2/3", 0.3101], ["Mn", "2d", "1/3", "2/3", 0.8409], ["Pu", "1b", 0, 0, 0.5], ["O", "3e", 0.5, 0, 0], ["O", "6i", 0.1748, 0.8252, 0.6808]], "relaxed_in": "r²SCAN+U (U = 1.7 eV on Mn and 1 eV on Pu)", "starting_structure": "a calculated one from the Alexandria database"}, "ground_state": {"method": "r²SCAN+U", "program": "dft", "energy_above_hull_meV_per_atom": 72}, "notes_on_the_results": {"notes": ["By their coarse meshes of k-points, the list's energies can be several meV off.", "The magnetic order is undecided, since the lowest states are too close to rank with confidence. The values are for one of them. The pairs that O bridges at over 140° are Mn–O–Mn at 4.02 Å (180°); and Mn–O–Pu at 4.11 Å (179°).", "This is the lowest state found from 16 collinear starts. The list's distances and energies, per Mn or Pu atom, are from rougher runs with fewer k-points, on the structure relaxed from parallel spins. The list leaves out further states, from +27 up.", "The Mn ions lie on a symmetry axis and, by a rough count from the net moment, may have their d level partly filled, and no run started from a Jahn–Teller distortion that alternates from ion to ion. So r²SCAN+U could have missed a gap that needs such a distortion, or an order of the orbitals or charges.", "The electrons with a U may settle in several states, and this is the lowest that a search found in this cell.", "It is a half-metal, with its gap in the minority spin.", "The crystal comes out as a metal with its U, which suits insulators: a U favours moments, and an order of charges or orbitals that would open a gap can be missed."]}}